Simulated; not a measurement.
{"formula": "BaIn2O4", "space_group": "P2_1/m", "property": "point defect", "of": {"defect": "Mg on In's site", "site": ["In", "2e", 0.8442, 0.25, 0.8883]}, "method": {"name": "HSE06 supercell at one k-point, with the atoms held where r²SCAN left them after a search in PBEsol, and corrected for its size", "program": "VASP 6.6.1, with our DFT code for the band gap and the permittivities, and pydefect 0.10.1 for the correction", "known_error": "Only two deep acceptors' levels were checked, which were 0.06 and 0.13 eV deeper than measured; it binds localised holes less deeply than our study in r²SCAN, by up to 2 eV in the widest gaps."}, "notes": ["This Mg has no valence electron left to give once the defect's charge is −1, so at +1 the further holes are on the host's atoms. Only the nearest neighbours are listed, so longer bonds may be left out.", "The remaining notes are on the crystal's structure and ground state.", "The gap in r²SCAN is typically 20 to 30% too narrow, by our tests."], "caution": "Some of these results are doubtful; see the notes after them.", "structure": {"cell": {"a": 6.379, "b": 4.352, "c": 8.09, "beta": 101.19}, "sites": [["Ba", "2e", 0.2315, 0.25, 0.4267], ["In", "2e", 0.3457, 0.25, 0.8684], ["In", "2e", 0.8442, 0.25, 0.8883], ["O", "2e", 0.0396, 0.25, 0.6946], ["O", "2e", 0.1454, 0.25, 0.0702], ["O", "2e", 0.5593, 0.25, 0.6895], ["O", "2e", 0.6376, 0.25, 0.0693]], "relaxed_in": "r²SCAN", "starting_structure": "a calculated one from the Open Quantum Materials Database"}, "values": {"host_band_gap_eV": 3.7, "stable_charges": [1, 0, -1], "further_charges_may_be_stable": true, "transition_levels": [{"charges": "+1/0", "above_valence_band_eV": 0.58, "below_conduction_band_eV": 3.12}, {"charges": "0/-1", "above_valence_band_eV": 0.61, "below_conduction_band_eV": 3.1}]}, "ground_state": {"method": "r²SCAN", "program": "our DFT code", "energy_above_hull_meV_per_atom": 0, "magnetic_order": "none"}, "notes_on_the_results": {"notes": ["Charges from +3 to −1 were calculated, in a supercell of 70 atoms whose images lie 10.2 Å apart. There, at one mean-value k-point, away from Γ, VASP relaxed 16 defect structures with PBEsol, and then, with r²SCAN, the best at each charge that the defect held. A relaxation stops, often at its first step in the second functional, once it is predicted to gain under 4 meV more in the first or 8 meV in the second, and that gain is counted. One that runs out of steps may have up to 50 meV left. The size correction (after Kumagai and Oba) uses a static permittivity of 10.5 to 13.6 by axis. Of two sites it is on the one that is lowest at a charge of −1, by 0.47 eV in PBEsol. Its other charges were started only there, and on another site its levels may differ.", "VASP then ran HSE06 on three of the defect's structures and on the perfect cell, with the atoms held. Those are the states that were stable in r²SCAN or might become so, and the hybrid hasn't tested any other charge. The valence-band top is the perfect cell's highest level, moved by r²SCAN's step from its k-point to the true top, and the gap of 3.7 eV is HSE06's by our DFT code.", "As the Fermi level rises through the gap, the defect's charge goes from +1 to 0, then −1. (+1/0) lies 0.58 eV above the valence-band top and 3.12 eV below the conduction-band bottom. (0/−1) lies 0.61 eV above the valence-band top and 3.10 eV below the conduction-band bottom.", "Counting from the valence-band top, the study from r²SCAN's energies, in the same gap, has (0/−1) at 1.01 eV. That study's energy at a charge of 0 isn't plain r²SCAN's, whose self-interaction tends to spread a carrier. The trapped hole's energy is taken from its orbital, as calculated in the same structure without that carrier.", "At a charge of −1, it has 6 O at 2.07 to 2.18 Å, where In had 6 O at 2.15 to 2.20 Å. At a charge of 0, with one unpaired electron and 83% of the atoms' spin on one O, it has 6 O at 2.02 to 2.24 Å, where In had 6 O at 2.15 to 2.20 Å. At a charge of +1, it has 6 O at 1.98 to 2.18 Å, where In had 6 O at 2.15 to 2.20 Å, and lies 0.3 Å off the site, and one O atom has moved 0.9 Å off its site, and two O have formed a bond of 1.56 Å.", "At a charge of +1, HSE06 leaves a force of 0.7 eV/Å, net of any in the perfect cell, on an atom, so that state might gain up to some tenths of an eV by relaxing. With self-interaction taken out, the study in r²SCAN traps a hole 1.01 eV from the valence-band top, at a charge of 0. Methods can differ by half an eV or more on such a carrier, even on one structure.", "No starting structure put a second hole into the first one's distortion, so a state with two may lie lower than any here, which would deepen its level or add one.", "The charge 0 is stable by only 0.02 eV, which is within this method's error, so it may not be stable at all. In the study in r²SCAN, the last hole at a charge of +1 is bound hardly more deeply, if at all, than one that traps itself in the perfect crystal, which gains 0.34 eV with its self-interaction avoided. So it may belong or pass to the host, and that charge may not be stable. HSE06 often makes so wide a gap too narrow, by a few tenths of an eV or, in the widest, by over 2 eV, so levels may lie further from one edge or both than is given, and one just inside the true gap may be missed."]}, "run_times": {"this_property": ["Our DFT code, r²SCAN single point (14 atoms, 48 k-points): 9 s on 4 vCPUs (AMD EPYC).", "Our DFT code, HSE06 single point with band energies (14 atoms, 50 k-points, bands at 1 k-point): 73 s on 16 vCPUs (AMD EPYC).", "Our DFT code, r²SCAN single point with band energies (14 atoms, 80 k-points, bands at 4 k-points): 11 s on 4 vCPUs (AMD EPYC).", "Our DFT code, r²SCAN DFPT Γ-point phonons, permittivity and Born charges with their ground state (14 atoms, 72 k-points, further k-points of its own for the field's response): 38 s on 16 vCPUs (AMD EPYC).", "pydefect, finite-size charge corrections, 26 runs: 2 to 4 s each on 4 vCPUs (AMD EPYC), summing to 65 s.", "Its runs, timed or not, include those on the perfect crystal, and the semilocal search for the defect's structures."]}}